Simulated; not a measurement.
{"formula": "Sr2PdSi2", "space_group": "C2/m", "property": "relaxed structure and formation energy", "method": {"name": "r²SCAN", "program": "dft", "known_error": "On alloys and other crystals with few anions or none in our tests, it missed measured formation enthalpies by 0.05 eV per atom and volumes by 1.5% on average. Its competing phases and elements may have used any of our builds. Put on one zero, their energies agreed within 0.13 meV per atom in nine of ten, but about one magnetic run in fifty ended in another state."}, "notes": ["The hull is built from a list of measured and predicted phases of these elements, in the same method. Most of those were relaxed by a learned potential and then loosely by DFT, which in a few left the potential's cell as it was.", "In our tests the cohesive energies of 22 transition metals missed by 0.4 eV per atom on average, and a compound carries its elements' errors in proportion.", "The states at the Fermi level are averaged over about 0.1 eV.", "A label such as Sr1 counts that element's sites, in the structure's order.", "The formation energy is relative to fcc Sr (ferromagnetic in r²SCAN, unlike the real metal; the moments lower that metal by about 8 meV per Sr atom), fcc Pd (ferromagnetic in r²SCAN, unlike the real metal; the moments lower that metal by about 10 meV per Pd atom) and diamond Si.", "Our list of phases has no other structure of this formula, so none was compared."], "caution": "Some of these results are doubtful; see the notes after them.", "values": {"formation_energy_eV_per_atom": -0.637, "energy_above_hull_meV_per_atom": 66, "cohesive_energy_eV_per_atom": 4.04, "band_gap_eV": 0.0, "states_at_fermi_level_per_eV_per_atom": 0.54, "unenhanced_sommerfeld_coefficient_mJ_per_K2_per_mol_of_atoms": 1.28, "density_g_per_cm3": 4.47, "volume_Å3_per_atom": 25.07, "magnetic_order": "none", "dimensions_of_bonding": 3, "is_polar": false, "nearest_neighbours_Å": {"Si–Si": 2.32, "Pd–Si": 2.5, "Sr–Si": 3.14}, "neighbours": {"Sr1": "7 Si at 3.24 to 3.46 Å, 4 Pd (1 at 3.29 and 3 at 3.32 Å) and 3 Sr (2 at 4.09 and 1 at 4.13 Å)", "Sr2": "6 Si at 3.14 to 3.48 Å, 2 Pd at 3.19 Å and 6 Sr at 3.81 to 4.13 Å", "Pd": "3 Si (2 at 2.50 and 1 at 2.53 Å) and 6 Sr (2 at 3.19, 1 at 3.29 and 3 at 3.32 Å)", "Si1": "1 Si at 2.32 Å, 2 Pd at 2.50 Å and 6 Sr at 3.14 to 3.46 Å", "Si2": "1 Si at 2.43 Å, 1 Pd at 2.53 Å (Si–Si–Pd 117°) and 7 Sr at 3.16 to 3.48 Å"}, "lowest_mixture_of_other_formulas": [{"formula": "SrPdSi", "space_group": "P2_13", "share_of_atoms": 0.6, "formation_energy_eV_per_atom": -0.807, "structure_is_from": "the Materials Project"}, {"formula": "SrSi", "space_group": "Cmcm", "share_of_atoms": 0.4, "formation_energy_eV_per_atom": -0.547, "structure_is_from": "the Materials Project"}], "energy_above_that_mixture_meV_per_atom": 66}, "structure": {"cell": {"a": 11.496, "b": 4.389, "c": 12.032, "beta": 124.31}, "sites": [["Sr", "4i", 0.064, 0, 0.3484], ["Sr", "4i", 0.2075, 0, 0.1019], ["Pd", "4i", 0.2388, 0, 0.6816], ["Si", "4i", 0.3801, 0, 0.4177], ["Si", "4i", 0.5131, 0, 0.1073]], "relaxed_in": "r²SCAN", "before_relaxation": {"source": "a guess, made by putting other elements into a known structure and scaling its cell", "space_group": "C2/m", "cell": {"a": 11.011, "b": 4.516, "c": 10.841, "beta": 118.89}, "sites": [["Sr", "4i", 0.0035, 0, 0.3231], ["Sr", "4i", 0.1914, 0, 0.1099], ["Pd", "4i", 0.2708, 0, 0.6488], ["Si", "4i", 0.3567, 0, 0.4471], ["Si", "4i", 0.4916, 0, 0.113]]}}, "notes_on_the_results": {"notes": ["DFT reaches this structure both by itself and after a learned potential has taken the relaxation's first steps. No distortion of lower symmetry was looked for, except any that an order of spins or orbitals brings, so the crystal may be unstable against one.", "The crystal's relaxation moved far from the starting structure.", "No lower state came from starting with parallel or opposed spins."]}, "run_times": {"relaxation_and_ground_state": ["The learned potential PET-MAD, first guess at the structure, which DFT may not use (10 atoms): 13 s on 4 vCPUs (AMD EPYC).", "r²SCAN single point, 4 runs (10 atoms): from 12 s (128 k-points, light settings) to 14 s (50 k-points, spin-polarised) on 4 vCPUs (AMD EPYC), summing to 51 s.", "r²SCAN single point, 8 runs: from 8 s (10 atoms, 128 k-points, spin-polarised, light settings) to 22 s (20 atoms, 64 k-points, spin-polarised, light settings) on 16 vCPUs (AMD EPYC), summing to 96 s.", "r²SCAN relaxation, 5 runs (10 atoms): from 8 s (72 k-points, 4 steps) to 26 s (192 k-points, 11 steps) on 16 vCPUs (AMD EPYC), summing to 75 s.", "r²SCAN single point with band energies (10 atoms, 200 k-points, bands at 278 k-points): 11 s on 16 vCPUs (AMD EPYC).", "Together these used 53 vCPU-minutes."]}}